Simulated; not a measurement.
{"formula": "Pd3Bi", "space_group": "Pmma", "property": "plasma frequency and Fermi velocity", "method": {"name": "r²SCAN", "program": "The DFT code and BoltzTraP2 26.3.1", "known_error": "In our tests on 28 metals, its plasma frequencies missed the measured ones by 13% in the median and were mostly too high, most of all in the magnets Fe and FeSn, at 1.7 and 2.6 times the measured."}, "notes": ["BoltzTraP2 interpolated the bands from 880 irreducible k-points. The sums over the Fermi surface are at 300 K, without spin–orbit coupling. The plasma frequency is Drude's, unscreened. All electrons are taken to have one mean free path λ, which isn't calculated. Correlations that make electrons heavier are left out."], "structure": {"cell": {"a": 9.483, "b": 5.802, "c": 5.023}, "sites": [["Pd", "2a", 0, 0, 0], ["Pd", "2f", 0.25, 0.5, 0.356], ["Pd", "4h", 0, 0.2495, 0.5], ["Pd", "4k", 0.25, 0.2497, 0.843], ["Bi", "2b", 0, 0.5, 0], ["Bi", "2e", 0.25, 0, 0.3537]], "relaxed_in": "r²SCAN", "starting_structure": "a calculated one from the Materials Project"}, "values": {"plasma_frequency_eV": 3.46, "rms_fermi_velocity_1e5_m_per_s": 4.27, "resistivity_times_mean_free_path_1e-16_ohm_m2": 19.6, "lowest_plasma_frequency_eV": 2.94, "highest_plasma_frequency_eV": 4.17, "resistivity_times_mean_free_path_along_best_axis_1e-16_ohm_m2": 14.3, "resistivity_times_mean_free_path_along_worst_axis_1e-16_ohm_m2": 26.7}, "ground_state": {"method": "r²SCAN", "program": "dft", "energy_above_hull_meV_per_atom": 0, "magnetic_order": "none"}, "notes_on_the_results": {"notes": ["The plasma frequency is 4.17 eV along c, 3.14 along a and 2.94 along b, with a root mean square of 3.46.", "The resistivity times λ is 14.3 × 10⁻¹⁶ Ω m² along c, 22.0 along a and 26.7 along b, with a harmonic mean of 19.6."]}, "run_times": {"this_property": ["r²SCAN single point with band energies, 8 runs (16 atoms, 180 k-points): from 15 s (bands at 60 k-points) to 45 s (bands at 440 k-points) on 16 vCPUs (AMD EPYC), summing to 4.3 min.", "BoltzTraP2, band interpolation and Boltzmann transport, 4 runs (16 atoms): from 4 s (10 bands, 60 irreducible k-points) to 10 s (12 bands, 880 irreducible k-points) on 4 vCPUs (AMD EPYC), summing to 25 s.", "Together these used 70 vCPU-minutes."]}}